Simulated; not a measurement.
{"formula": "C23H15NO", "space_group": "P-1", "property": "relaxed structure and formation energy", "method": {"name": "r²SCAN+rVV10", "program": "dft", "known_error": "On molecular and organic crystals with hydrogen in our tests, none with a Hubbard U, it put 14 formation energies 0.1 eV per atom below their measured enthalpies, and made volumes 5% too small, on average. Its competing phases and elements may have used any of our builds. Put on one zero, their energies agreed within 0.13 meV per atom in nine of ten, but about one magnetic run in fifty ended in another state."}, "notes": ["The hull is built from a list of measured and predicted phases of these elements, in the same method. Most of those were relaxed by a learned potential and then loosely by DFT, which in a few left the potential's cell as it was.", "The formation energy leaves out zero-point energy, which matters with so much hydrogen.", "The cohesive energy is relative to free atoms, and not to free molecules.", "An organic compound can lie far above the hull and still keep, since its bonds change only over high barriers.", "The groups are judged by their atoms' distances, and leave out bonds to metals.", "A label such as C1 counts that element's sites, in the structure's order.", "The formation energy is relative to graphite, H₂ molecules, O₂ molecules and N₂ molecules.", "Our list of phases has no other structure of this formula, so none was compared."], "caution": "Some of these results are doubtful; see the notes after them.", "values": {"formation_energy_eV_per_atom": 0.025, "energy_above_hull_meV_per_atom": 223, "cohesive_energy_eV_per_atom": 5.48, "band_gap_eV": 1.38, "gap_is_direct": false, "least_direct_gap_eV": 1.45, "density_g_per_cm3": 1.46, "volume_Å3_per_atom": 9.17, "magnetic_order": "none", "covalent_groups_of_non_metals_per_formula_unit": {"C23H15NO": 1}, "dimensions_of_bonding": 0, "is_polar": false, "nearest_neighbours_Å": {"C–H": 1.08, "C–O": 1.24, "C–N": 1.31, "C–C": 1.33}, "neighbours": {"C1, C3, C4, C5, C7, C12, C15, C16 and C22": "1 H at 1.08 to 1.09 Å and 2 C at 1.35 to 1.47 Å (C–C–C 119 to 122°)", "C2, C10, C11, C14, C17 and C23": "3 C at 1.35 to 1.55 Å", "C6 and C20": "1 N at 1.31 to 1.38 Å and 2 C at 1.41 to 1.45 Å", "C8 and C13": "1 H at 1.08 to 1.09 Å and 2 C (1 at 1.33 and 1 at 1.53 to 1.54 Å) (C–C–C 114 to 115°)", "C9": "4 C at 1.49 to 1.55 Å", "C18": "1 O at 1.24 Å and 2 C at 1.45 and 1.47 Å", "C19": "3 H at 1.09 Å and 1 C at 1.50 Å", "C21": "1 H at 1.09 Å and 3 C (1 at 1.51 and 2 at 1.53 Å)", "H1, H2, H3, H4, H5, H6, H7, H8, H9, H10, H11, H12, H13, H14 and H15": "1 C at 1.08 to 1.09 Å", "O": "1 C at 1.24 Å", "N": "2 C at 1.31 and 1.38 Å (119° apart)"}, "lowest_mixture_of_other_formulas": [{"formula": "C", "share_of_atoms": 0.512}, {"formula": "CH4", "space_group": "I-43m", "share_of_atoms": 0.312, "formation_energy_eV_per_atom": -0.258, "structure_is_from": "the Materials Project"}, {"formula": "NH3·H2O", "space_group": "Pbca", "share_of_atoms": 0.175, "formation_energy_eV_per_atom": -0.675}], "energy_above_that_mixture_meV_per_atom": 223}, "structure": {"cell": {"a": 9.085, "b": 9.684, "c": 9.92, "alpha": 111.68, "beta": 90.71, "gamma": 113.04}, "sites": [["C", "2i", 0.0021, 0.215, 0.108], ["C", "2i", 0.0605, 0.1451, 0.86], ["C", "2i", 0.0915, 0.3442, 0.6816], ["C", "2i", 0.1048, 0.9293, 0.1943], ["C", "2i", 0.1166, 0.4391, 0.5993], ["C", "2i", 0.117, 0.217, 0.0142], ["C", "2i", 0.1624, 0.8575, 0.9485], ["C", "2i", 0.1558, 0.9852, 0.6377], ["C", "2i", 0.179, 0.1517, 0.7575], ["C", "2i", 0.1835, 0.2573, 0.6708], ["C", "2i", 0.2189, 0.933, 0.1013], ["C", "2i", 0.2288, 0.4423, 0.5052], ["C", "2i", 0.2688, -0.0064, 0.5535], ["C", "2i", 0.2997, 0.2634, 0.5797], ["C", "2i", 0.3203, 0.3523, 0.4941], ["C", "2i", 0.3236, 0.6162, 0.021], ["C", "2i", 0.3519, 0.2307, 0.8385], ["C", "2i", 0.3614, 0.6773, 0.1824], ["C", "2i", 0.3964, 0.0182, 0.1664], ["C", "2i", 0.3895, 0.2939, 0.9961], ["C", "2i", 0.3967, 0.1682, 0.5899], ["C", "2i", 0.4404, 0.6299, 0.9373], ["C", "2i", 0.4668, 0.2416, 0.7528], ["H", "2i", 0.0003, 0.3401, 0.7512], ["H", "2i", 0.0479, 0.2724, 0.2258], ["H", "2i", 0.0463, 0.5095, 0.6098], ["H", "2i", 0.0518, 0.8745, 0.6267], ["H", "2i", 0.1463, 0.9851, 0.3129], ["H", "2i", 0.1956, 0.558, 0.9721], ["H", "2i", 0.2487, 0.8563, 0.8737], ["H", "2i", 0.2464, 0.5143, 0.4398], ["H", "2i", 0.2703, 0.8885, 0.463], ["H", "2i", 0.4073, 0.3539, 0.4202], ["H", "2i", 0.4178, 0.0115, 0.2718], ["H", "2i", 0.4104, 0.5819, 0.818], ["H", "2i", 0.4442, 0.1484, 0.1871], ["H", "2i", 0.4661, 0.9648, 0.0931], ["H", "2i", 0.4901, 0.1767, 0.5217], ["O", "2i", 0.253, 0.661, 0.2576], ["N", "2i", 0.2785, 0.2879, 0.0799]], "relaxed_in": "r²SCAN+rVV10", "before_relaxation": {"source": "a measured one from the Crystallography Open Database", "space_group": "P-1", "cell": {"a": 9.182, "b": 9.993, "c": 10.071, "alpha": 111.63, "beta": 90.79, "gamma": 112.97}, "sites": [["C", "2i", 0.008, 0.2132, 0.1026], ["C", "2i", 0.0649, 0.1474, 0.8588], ["C", "2i", 0.0907, 0.3382, 0.6803], ["C", "2i", 0.0999, 0.9293, 0.1936], ["C", "2i", 0.1138, 0.4287, 0.598], ["C", "2i", 0.1209, 0.2184, 0.0111], ["C", "2i", 0.1555, 0.8621, 0.9518], ["C", "2i", 0.1614, 0.9943, 0.6397], ["C", "2i", 0.182, 0.1557, 0.7578], ["C", "2i", 0.1846, 0.2568, 0.6712], ["C", "2i", 0.2116, 0.9361, 0.1024], ["C", "2i", 0.2256, 0.4347, 0.5076], ["C", "2i", 0.2725, 0.0034, 0.5573], ["C", "2i", 0.2998, 0.2643, 0.582], ["C", "2i", 0.3196, 0.351, 0.4981], ["C", "2i", 0.3232, 0.6166, 0.0229], ["C", "2i", 0.3549, 0.2337, 0.8372], ["C", "2i", 0.3606, 0.6769, 0.1832], ["C", "2i", 0.3889, 0.0234, 0.1652], ["C", "2i", 0.3917, 0.2969, 0.9946], ["C", "2i", 0.3979, 0.1731, 0.5918], ["C", "2i", 0.4374, 0.6287, 0.9413], ["C", "2i", 0.4671, 0.2444, 0.7535], ["H", "2i", 0.0123, 0.3329, 0.7411], ["H", "2i", 0.0444, 0.2626, 0.2048], ["H", "2i", 0.0515, 0.4869, 0.6043], ["H", "2i", 0.0755, 0.8962, 0.6275], ["H", "2i", 0.1373, 0.979, 0.2957], ["H", "2i", 0.2139, 0.5675, 0.9762], ["H", "2i", 0.2299, 0.8637, 0.8871], ["H", "2i", 0.2389, 0.4958, 0.4517], ["H", "2i", 0.2745, 0.9122, 0.4827], ["H", "2i", 0.3958, 0.3536, 0.4351], ["H", "2i", 0.4044, 0.0671, 0.2715], ["H", "2i", 0.4067, 0.5879, 0.8389], ["H", "2i", 0.4382, 0.1102, 0.1336], ["H", "2i", 0.4394, 0.9497, 0.1312], ["H", "2i", 0.4812, 0.1785, 0.5285], ["O", "2i", 0.2557, 0.6631, 0.2575], ["N", "2i", 0.2834, 0.2917, 0.0768]]}}, "measured": ["Measured at 200 K: a = 9.182 Å, b = 9.993 Å, c = 10.071 Å, α = 111.63°, β = 90.79° and γ = 112.97° (Raju et al., Chem. Commun., 2017; COD 7120134). The relaxed volume is 5.6% smaller. In the measured cell, the relaxed fractional coordinates put every atom but H within 0.11 Å of its measured place, and every H within 0.62 Å. A measured place of H is often rough, above all where it was found with X-rays, which hardly see H and put it too near the atom that it is bonded to."], "notes_on_the_results": {"notes": ["DFT reaches this structure both by itself and after a learned potential has taken the relaxation's first steps. No distortion of lower symmetry was looked for, except any that an order of spins or orbitals brings, so the crystal may be unstable against one.", "Its volume ends 6% smaller than in the measured structure from which it began. The calculation leaves out thermal and zero-point expansion.", "The strongest bonds, judged by their lengths, form separate C₂₃H₁₅ON groups, and the shortest contact between those is H–H at 2.21 Å. Between atoms other than H it is C–O at 3.18 Å.", "No moments survive from a start with parallel spins.", "The band gap is indirect, from Γ to the zone-boundary point k = (0.5, −0.5, 0). The least direct gap lies at a point near k = (−0.29, 0.23, 0.23). Here k is in the reciprocal axes of the conventional cell.", "In our tests on crystals of molecules, so narrow a gap in r²SCAN+rVV10 was typically 25 to 40% narrower than HSE06's, which may itself be too narrow."]}, "run_times": {"relaxation_and_ground_state": ["The learned potential PET-MAD, first guess at the structure, which DFT may not use (80 atoms): 34 s on 4 vCPUs (Intel Xeon).", "r²SCAN+rVV10 single point, 2 runs (80 atoms, 18 k-points, spin-polarised): 22 to 23 s each on 16 vCPUs (AMD EPYC).", "r²SCAN+rVV10 relaxation, 4 runs (80 atoms): from 11 s (18 k-points, 2 steps) to 50 s (18 k-points, 13 steps) on 16 vCPUs, summing to 2.0 min.", "r²SCAN+rVV10 single point with band energies, 3 runs (80 atoms, 18 k-points): from 20 s to 44 s (both of those: bands at 30 k-points) on 16 vCPUs, summing to 1.7 min.", "Together these used 74 vCPU-minutes."]}}